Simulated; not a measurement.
{"formula": "Bi2CmTiNbO9", "space_group": "P2_1", "property": "altermagnetism and spin splitting", "method": {"name": "r²SCAN", "program": "dft", "known_error": "Its classing of a given order agreed with a second analysis for all 137 antiferromagnets in our tests, and r²SCAN overstated the largest splitting by 40% in the one metal that we set against photoemission (Yang et al., arXiv:2405.12575)."}, "notes": ["These values belong to the calculated collinear order, which may well not be the real one, and another order would have others.", "The remaining notes are on the crystal's structure and ground state.", "Nearly all the compounds of Cm from which the hull is built are copies of like elements' compounds, so a missing competing phase is likelier than usual.", "With spin–orbit coupling a gap in r²SCAN is usually too narrow, so it needn't be nearer the real one than the gap without.", "r²SCAN can choose the wrong magnetic order, or give one to a crystal that really has none."], "caution": "Some of these results are doubtful; see the notes after them.", "structure": {"cell": {"a": 5.411, "b": 5.449, "c": 12.856, "beta": 101.75}, "sites": [["Bi", "2a", 0.0226, 0.0094, 0.1016], ["Bi", "2a", 0.4265, 1, 0.8975], ["Cm", "2a", 0.2446, 0.0432, 0.4999], ["Ti", "2a", 0.3336, 0.5731, 0.6709], ["Nb", "2a", 0.1751, 0.5767, 0.3294], ["O", "2a", 0.0266, 0.8129, 0.6237], ["O", "2a", 0.0231, 0.582, 0.1865], ["O", "2a", 0.0949, 0.3139, 0.6243], ["O", "2a", 0.2367, 0.78, 0.9988], ["O", "2a", 0.2623, 0.2805, 0.999], ["O", "2a", 0.3285, 0.5904, 0.8095], ["O", "2a", 0.3276, 0.6103, 0.4991], ["O", "2a", 0.367, 0.892, 0.3284], ["O", "2a", 0.4691, 0.3887, 0.3286]], "relaxed_in": "r²SCAN", "starting_structure": "a guess, made by putting other elements into another crystal's structure, with its cell estimated from like compounds, by learned potentials and a fit to DFT's volumes"}, "values": {"is_altermagnet": true, "largest_spin_moment_within_a_sphere_μB": 6.39, "wave_type": "d", "mean_splitting_in_the_top_1_eV_of_filled_states_eV": 0.017, "mean_splitting_in_the_bottom_1_eV_of_empty_states_eV": 0.01, "largest_splitting_in_those_filled_states_eV": 0.119, "is_clearly_below_other_sorts_of_order": false, "best_other_order_less_best_altermagnet_meV_per_magnetic_atom": 0.0}, "ground_state": {"method": "r²SCAN", "program": "dft", "energy_above_hull_meV_per_atom": 0, "magnetic_order": "antiferromagnetic"}, "notes_on_the_results": {"notes": ["In the calculated order, spins are opposed in all of the Cm–Cm pairs at 3.80 Å and in all at 3.88 Å. The real crystal's pattern can be another.", "It is an altermagnet, of d-wave type. No translation or inversion takes one spin's atoms to the other's, but a twofold screw rotation does. So the two spins' bands are split, with a sign that changes across two surfaces through Γ. Of the orders that were searched, the best that isn't an altermagnet lies within 0.5 meV per Cm of it, which is too close to rank. That compares the best order of each sort on the structure and k-points of the search's rougher runs, and so leaves out what each gains by relaxing. The two oppose about the same shares of the near pairs of spins, so a list of orders by those shares may show them as one. An order that alternates from cell to cell is no altermagnet. For each of the 7 distinct ways to double the cell, the one that is most like this order was also run, with no atom moved from this order's own relaxed structure. The lowest of those, which alternates across the (001) planes, lies within 0.5 meV per Cm of it, which is too close to rank. The energy that is given for the best other order counts the lowest of the doubled cells too.", "The splittings leave out spin–orbit coupling, and are between each band and the same band of the other spin at its k-point. A mean splitting is over a mesh of 251 k-points that is skewed to keep off the planes where symmetry allows no splitting. The largest splitting found in the top 1 eV of the filled states is 0.12 eV, between −0.27 and −0.15 eV from the valence top, at a point near k = (0.28, 0.3, −0.32). Bands are paired in order of energy, which understates a splitting where they cross. Here k is in the reciprocal axes of the conventional cell.", "The remaining notes are on the crystal's structure and ground state.", "Without spin–orbit coupling, a wide gap in r²SCAN of an oxide of Bi is typically within about 10% of the measured edge of absorption."]}, "run_times": {"this_property": ["r²SCAN single point with band energies (28 atoms, 112 k-points, bands at 125 k-points, spin-polarised): 8.1 min on 16 vCPUs (Intel Xeon).", "r²SCAN single point, 8 runs (spin-polarised): from 2.1 min (28 atoms, 64 k-points) to 4.3 min (56 atoms, 32 k-points) on 16 vCPUs (Intel Xeon), summing to 26 min.", "Together these used 9.0 vCPU-hours."]}}